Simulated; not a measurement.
{"defect": "Ti in place of Hf", "place": "0.7 Å into the amorphous HfO₂ from interface 1, amorphous InGaZn₄O₇ under amorphous HfO₂", "stack": "amorphous HfO₂ on amorphous InGaZn₄O₇", "series": ["an impurity on one Hf site of amorphous HfO₂ (at atom Hf175) in a stack of amorphous HfO₂ on amorphous InGaZn₄O₇, by its element"], "model": "The clean cell has 263 atoms and is 11.0 × 11.0 Å in the plane. It repeats 14 Å of amorphous InGaZn₄O₇ and 12 Å of amorphous HfO₂, with no vacuum. The periodic stack has 14 Å of amorphous InGaZn₄O₇ and 12 Å of amorphous HfO₂, with two abrupt interfaces and no hydrogen. Both glasses were melted and quenched together, with walls to keep their cations from mixing, on the learned potential NEP89, and then annealed on the learned potential PET-MAD, while a restraint kept the layers from polarising along the normal. This one was chosen from 10 that r²SCAN relaxed, by their energies, gaps, built-in fields and odd coordinations. r²SCAN aged it by keeping whichever of 560 local disturbances lowered it, and relaxed its atoms and its period at a fixed area. It is one model of many possible local structures.", "method": "Plane-wave PAW DFT in our DFT code, with waves that fade out about a cutoff of 510 eV and end at 561, the one k-point (¼, ¼, ¼) and 0.01 eV of Gaussian smearing. The meta-GGA r²SCAN and the screened hybrid HSE06 each relaxed all the atoms, at a fixed lattice. The learned potential PET-MAD, which knows no charge, relaxed 42 starts near this site and proposed 6 forms. Rough neutral single points, and then the relaxed states' orbitals, suggested which charges could be stable with the Fermi level between about 0.0 and 4.1 eV on HSE06's scale below. No charge past ±4 was tried, nor past ±2 in a cell that differs from the clean one only by an O atom or an added H. r²SCAN relaxed the likeliest forms, and some that were built by rule, with the charge 0 or −1. In each charge that it held, it also relaxed any new form among the lowest two that another learned potential found from those forms and 32 or more distortions. That search had two rounds, whose starts and forms are counted together, repeats included. The second had more and other distortions, and handed up to twice as many forms to r²SCAN. HSE06 relaxed the lowest of them and further starts, with the charge 0 or −1. Each charge's lowest state was then solved again, in every functional, with a free spin and a search for lower electronic states. A charge counts only if it stays at the defect. Its periodic images are removed by this study's own solution of Komsa and Pasquarello's model, with a Gaussian charge and a fitted dipole between layers of calculated permittivity, lined up at the far atoms. As a check, HSE06 relaxed each state again in a cell of twice the area, without that search. A layer's band edges are calculated apart, in the same functional on a k-mesh, and lined up by the potential at its inner atoms. They are the bulk material's, and lack a thin layer's confinement, though a monolayer's are those of the lone sheet. A crystal's have r²SCAN's shift from spin–orbit coupling, which nothing else has, and a glass's lie in the tails of its bands. No energy has vibrations or temperature.", "known_errors": "Against 10 measured levels of dangling bonds at Si and SiC under SiO₂, HSE06 was 0.58 eV off on average (28% of the gap). That failed our check, as it did no better between like cases than predicting no change. On Si its +1/0 levels were on average 0.31 eV too low (28%), and its 0/−1 levels 0.13 eV too high (12%). On SiC those of a C adatom over a second-layer C, which may not be the measured centre, were 2.01 eV too high (62%). Against 46 measured levels of main-group defects in bulk crystals, placed in the middle of such stacks' channels, HSE06 gave a value for 43, and was 0.13 eV off on average (7% of the gap). That missed our marks, but beat predicting no change between like cases. Against 24 measured levels of transition metals placed likewise, HSE06 was 0.18 eV off on average (13% of the gap). That passed our check. Against 9 measured levels in insulators, which are less surely assigned, HSE06 gave a value for 7, and was 0.54 eV off on average (8% of the insulator's calculated gap), mostly too low. That missed our marks, but beat predicting no change between like cases. Against 36 measured valence offsets at insulators, HSE06 was 0.73 eV off on average (36% of their size), mostly too low. That missed our marks, but beat predicting no change between like cases. HSE06's isotropic hyperfine couplings were a median of 22% from 9 measured ones. That missed our marks, but beat predicting no change between like cases. A 4×4 k-mesh moved r²SCAN's formation energies of seven defects by up to 0.03 eV (about 1%) in a stack on Si that is 12 Å wide, and a Si vacancy's by 0.18 eV (about 5%) in one of 11 Å. The search for forms had one round unless the method says two, and it can miss a lower one, above all in a glass. After one round, a harder search put some charge over 0.1 eV lower in r²SCAN in 18 of 70 random defects, by 0.55 eV on average (19% of those formation energies) and up to 1.3. After two, a third round did so in 8 of 50 others, by 0.47 eV on average (23% of those formation energies) and up to 1.0. A state with fewer than two unpaired electrons had our DFT code's light search for lower electronic states, and its standard one lowered none of 180 such states. In 139 defects, VASP's r²SCAN levels on the same structures differed by 0.02 eV on average (0.8% of the first layer's HSE06 gap).", "notes": ["None of the other charges that were tried gave HSE06 a deep level in that range. This cell can't show a shallow level.", "The defect may have further levels in its own layer's wider gap, since a charge whose orbital lies in the bands of amorphous InGaZn₄O₇ can't be kept on it here.", "In HSE06 the valence band of amorphous HfO₂ reaches into the gap of amorphous InGaZn₄O₇, to 0.28 eV, so a level or a Fermi level under that lies in that band."], "conventions": "Edges, levels and orbitals count from each functional's own valence edge of amorphous InGaZn₄O₇, where that layer comes nearest to the defect. A formation energy has the Fermi level there, and exchanges atoms with hcp Ti and hcp Hf. A solid element has its r²SCAN structure, a dense k-mesh, and no spin unless it's Cr, Mn, Fe, Co or Ni. A hybrid's energy for a metal is a doubtful zero, as the program often warned there of an unstable state, and its search lowered Co and Ni by 0.1 to 0.3 eV an atom. Atoms keep their numbers in the clean stack. The near atoms' places count from the defect's centre, with z across the layers. Each is at its periodic image nearest that, so a bond may cross the cell's edge. An IAO charge is an atom's charge in our DFT code's intrinsic atomic orbitals.", "the_site_in_the_clean_stack_in_HSE06": {"atoms": [{"atom": "Hf175", "bonds_angstrom": ["O 1.939", "O 1.977", "O 2.015", "O 2.046", "O 2.187"], "iao_charge": 1.47}]}, "band_edges_eV": {"HSE06": {"amorphous InGaZn₄O₇": {"valence": 0.0, "conduction": 2.47}, "amorphous HfO₂": {"valence": 0.28, "conduction": 5.83}}, "HISS": {"amorphous InGaZn₄O₇": {"valence": 0.0, "conduction": 3.4}, "amorphous HfO₂": {"valence": 0.32, "conduction": 6.68}}, "TASK": {"amorphous InGaZn₄O₇": {"valence": 0.0, "conduction": 2.25}, "amorphous HfO₂": {"valence": 0.1, "conduction": 5.41}}, "r²SCAN": {"amorphous InGaZn₄O₇": {"valence": 0.0, "conduction": 1.32}, "amorphous HfO₂": {"valence": 0.14, "conduction": 4.58}}}, "lowest held charges as the Fermi level rises through the gap of amorphous InGaZn₄O₇": {"HSE06": ["0"], "HISS": ["0"], "TASK": ["0"], "r²SCAN": ["0"]}, "charge_states": [{"charge": "0", "formation_energy_eV": {"HSE06": 0.72, "HISS": 0.78, "r²SCAN": 0.87}, "in_HSE06": {"net_spin_moment_mu_B": 0, "atoms": [{"atom": "Ti264", "bonds_angstrom": {"O210": 1.781, "O243": 1.836, "O236": 1.907, "O195": 1.908, "O220": 2.211}, "iao_charge": 1.49}], "new_bonds_angstrom": {"O195–Ti264": 1.91, "O210–Ti264": 1.78, "O220–Ti264": 2.21, "O236–Ti264": 1.91, "O243–Ti264": 1.84}, "largest_move_of_a_host_atom_angstrom": {"within 5 Å": 0.21, "beyond": 0.1}, "localised_orbitals": [{"eV": 5.08, "spin": "both", "filling": 0.0, "share_on_the_near_atoms": 0.67, "largest_shares": {"Ti264": 0.48}}, {"eV": 5.37, "spin": "both", "filling": 0.0, "share_on_the_near_atoms": 0.59, "largest_shares": {"Ti264": 0.43}}], "included_correction_for_periodic_images_eV": 0.0, "near_atoms_angstrom": {"Ti264": [0.0, 0.0, 0.0], "O210": [-0.26, -1.66, 0.58], "O243": [1.68, 0.45, -0.6], "O236": [-1.23, 1.41, -0.37], "O195": [0.56, 0.63, 1.71], "O220": [-0.21, -0.89, -2.01], "Zn36": [1.49, -0.08, -2.62], "Zn37": [-0.21, -2.8, -1.37], "O131": [-3.01, -1.27, 0.13], "Zn24": [-0.64, 2.65, -1.93], "Hf158": [-0.34, -0.41, 3.41], "O190": [2.49, -1.79, -1.59], "Hf150": [2.15, 1.92, 2.05], "Zn35": [-1.46, -0.12, -3.23], "Zn29": [2.26, 2.39, -1.42], "O191": [1.88, 3.06, 0.38], "Hf174": [3.56, -0.5, -0.37]}}, "change of HSE06's formation energy in a cell of twice the area, eV": -0.01}], "to_add_to_HSE06's_formation_energies_eV": {"with Hf from amorphous HfO₂ that is in equilibrium with the element O": -10.39}, "charges_tried_and_not_held": {"HSE06": {"−1": "an electron lay in the stack's own empty states, wholly or in part"}, "r²SCAN": {"−1": "an electron lay in the stack's own empty states, wholly or in part"}}, "agreement_of_the_functionals": {"formation_energies_of_one_sign": "1 of 1"}, "run_times": ["r²SCAN relaxation in our DFT code, 5 runs (263 atoms): 108 to 1,101 s each on 16 vCPUs (AMD EPYC, Intel Xeon).", "search of the defect's forms with the learned potential PET-MAD, 2 runs (263 atoms): 254 to 309 s each on 16 vCPUs (AMD EPYC).", "r²SCAN single point with a search for lower states in our DFT code, 2 runs (263 atoms): 173 to 569 s each on 32 vCPUs (AMD EPYC, Intel Xeon).", "r²SCAN rough single points on the proposed forms in our DFT code (263 atoms): 906 s on 16 vCPUs (Intel Xeon).", "relaxations with a learned potential, and not DFT, 2 runs (263 atoms): 8 to 14 s each on one shared H100.", "HSE06 relaxation in our DFT code, 2 runs (263 to 526 atoms): 42 to 44 s each on one H200.", "HSE06 single point with a search for lower states in our DFT code, 2 runs (263 atoms): 1,211 to 2,130 s each on 32 vCPUs (AMD EPYC).", "HSE06 relaxation in our DFT code, 2 runs (263 atoms): 534 to 2,565 s each on 32 vCPUs (AMD EPYC).", "HISS single point with a search for lower states in our DFT code, 2 runs (263 atoms): 1,617 to 1,828 s each on 32 vCPUs (AMD EPYC).", "TASK single point with a search for lower states in our DFT code, 2 runs (263 atoms): 174 to 184 s each on 32 vCPUs (AMD EPYC).", "HSE06 relaxation in our DFT code (526 atoms): 88 s on one H100."]}